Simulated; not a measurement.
{"formula": "SrNiF6", "space_group": "R-3m", "property": "point defect", "of": {"defect": "La on Sr's site"}, "method": {"name": "r²SCAN supercell at one k-point, searched from several starting structures in PBEsol, corrected for its size, and set against HSE06's band edges", "program": "VASP 6.6.1, with our DFT code for the band edges and the permittivity, and pydefect 0.10.1 for the correction"}, "notes": ["Charges from +1 to −1 were calculated, in a supercell of 72 atoms whose images lie 9.7 Å apart. There, at one mean-value k-point, away from Γ, VASP relaxed ten defect structures with PBEsol, and then, with r²SCAN, the best at each charge that the defect held. A relaxation stops, often at its first step in the second functional, once it is predicted to gain under 4 meV more in the first or 8 meV in the second, and that gain is counted. One that runs out of steps may have up to 50 meV left. The size correction (after Kumagai and Oba) uses a static permittivity of 7.5 to 10.2 by axis.", "Only the nearest neighbours are listed, so longer bonds may be left out. The host's Ni may turn high-spin beside a defect, which wasn't sought, so lower states may have been missed.", "The remaining notes are on the crystal's structure and ground state.", "The gap of a halide in r²SCAN is typically 25 to 35% too narrow, by our tests."], "caution": "Some of these results are doubtful; see the notes after them.", "structure": {"cell": {"a": 7.106, "c": 6.625}, "sites": [["Sr", "3a", 0, 0, 0], ["Ni", "3b", 0, 0, 0.5], ["F", "18h", 0.115, 0.885, 0.6614]], "relaxed_in": "r²SCAN", "starting_structure": "a measured one from the Crystallography Open Database"}, "values": {"stable_charges": null, "transition_levels": null, "formation_energy_with_fermi_level_at_valence_band_top_eV": null, "formation_energy_with_fermi_level_in_mid_gap_eV": null}, "ground_state": {"method": "r²SCAN", "program": "our DFT code", "energy_above_hull_meV_per_atom": 0, "magnetic_order": "none"}, "notes_on_the_results": {"notes": ["The band edges are HSE06's, by our DFT code, 3.9 eV apart. Aligned by the mean electrostatic potential, HSE06's valence-band top lies 1.26 eV below r²SCAN's, and its conduction-band bottom 0.69 eV above r²SCAN's, whose gap is 1.98 eV with the supercell's settings. Unless it is said below, a deep level stays put while those edges move, so its depth changes by that edge's shift.", "The defect's levels aren't settled, since at a charge of −1 a run didn't finish or didn't settle.", "The study goes on without counting those runs of the defect, so none of the numbers below is settled. That leaves no calculated state at a charge of −1, though one there may be stable. It may lie far lower, so any formation energy below may be far too high, and any charge beyond those that were calculated is a guess. As the Fermi level rises through the gap, the defect's charge goes from +1 to 0. (+1/0) lies 2.30 eV above the valence-band top and 1.64 eV below the conduction-band bottom: its electron traps itself on a single Ni (one with 6 F neighbours). That comes from the closed shell's own orbital, counted from the band edge, which avoids the self-interaction that spreads such a carrier. This level moves with that edge, so HSE06's shift is no part of its depth.", "At a charge of +1, it has 12 F at 2.57 to 2.62 Å, where Sr had 12 F at 2.65 to 2.69 Å. At a charge of 0 the defect has the trapped electron. 57% of its orbital is on one Ni, with 26% in all on two F nearby. The Ni's 6 bonds to F, of 1.78 Å, lengthen by between 0.01 and 0.16 Å.", "Formation energy, not settled: −0.30 eV with the Fermi level in mid-gap (−2.27 eV at the valence-band top and 0.03 eV at the conduction-band bottom), under the conditions of growth that favour the defect most, with chemical potentials, counted from the elements at 0 K, of −14.76 eV for La and −10.83 eV for Sr, in equilibrium with F₂ gas at 1000 K and 1 bar, solid LaF₃ from the Materials Project and solid NiF₂ from the Materials Project. Where the energy is below zero, the defect would form until it had moved the Fermi level.", "At a charge of 0 the defect can capture a hole from the valence-band top, which frees 2.30 eV. Its luminescence isn't settled, since its levels aren't, so these numbers are only for information. The atoms then move, by 2.7 amu^½ Å in mass-weighted distance, and give 1.00 eV to phonons, so the emission peaks at 1.30 eV. Of that relaxation, 0.39 eV is the correction for the cell's size, mostly for the ions' polarisation beyond it. The motion and its forces are only those within the cell. By the forces that set off that motion, the phonons' mean energy is 47 meV, and so the Huang–Rhys factor is 21. That makes the band 0.51 eV wide at half its height in the cold, and 0.60 eV at 300 K. The two states' parabolas cross 0.42 eV up, which is the classical barrier to capture without light. Any error in HSE06's gap passes into these energies.", "At a charge of −1 at least one starting structure didn't settle, or rearranged the whole cell, and is left out. Where La has a partly filled d or f shell, its levels are less sure, since r²SCAN misplaces such a shell. At a charge of −1 the extra electrons spread widely from each of the search's usual starting structures that settled in PBEsol, whose conduction band lies too low. A DX centre isn't ruled out.", "The remaining notes are on the crystal's structure and ground state.", "An estimate puts this formula's other structure higher. It rests on a stored DFT result in our DFT code's r²SCAN."], "on_the_method": {"known_error": "Twenty donors' levels were 0.15 eV from measured ones on average, but the seven deeper than 0.1 eV were 0.4 off and the worst 1.4; formation energies were 0.5 eV off for Schottky and Frenkel pairs, nearly all in halides, and a like calculation of neutral oxygen vacancies was 0.8 eV off."}}, "run_times": {"this_property": ["Our DFT code, r²SCAN single point (8 atoms, 100 k-points): 7 s on 4 vCPUs (AMD EPYC).", "Our DFT code, HSE06 single point with band energies (8 atoms, 5×5×5 k-mesh, bands at 3 k-points): 30 s on 16 vCPUs (AMD EPYC).", "Our DFT code, r²SCAN single point with band energies (8 atoms, 176 k-points, bands at 4 k-points): 6 s on 4 vCPUs (AMD EPYC).", "Our DFT code, r²SCAN DFPT Γ-point phonons, permittivity and Born charges with their ground state (8 atoms, 160 k-points, further k-points of its own for the field's response): 22 s on 16 vCPUs (AMD EPYC).", "pydefect, finite-size charge corrections, 15 runs: 2 to 4 s each on 4 vCPUs (AMD EPYC), summing to 46 s.", "Its runs, timed or not, include those on the perfect crystal, and any on an element, but not those behind its hull of competing phases."]}}